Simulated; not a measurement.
{"formula": "Y2ScVO6", "space_group": "R3", "property": "effective masses", "method": {"name": "r²SCAN+U without spin–orbit coupling or phonons, as the bare bands' conductivity masses, averaged over each edge's carriers at 300 K", "program": "The DFT code and BoltzTraP2 26.3.1"}, "notes": ["A carrier's mass is the harmonic mean over directions.", "The distance to the next band is the least at one k-point, among the states within 0.1 eV of the edge.", "The masses are averaged over magnetic domains.", "The moments are held in their order, which a real crystal may have lost at 300 K. Another order, even of nearly the same energy, can halve or double a heavy mass.", "Values are capped at 50 mₑ. A heavier mass is only rough, and the interpolation's noise can make it far too light.", "These masses can depend strongly on the U, and with the same U two codes differed by a quarter in one of our tests. Real carriers in such a crystal may hop as small polarons, which are left out.", "The remaining notes are on the crystal's structure and ground state.", "In our tests on oxides, the gap in r²SCAN with a U missed measured ones by 0.5 eV on average, and was about as often too wide as too narrow.", "r²SCAN+U can choose the wrong magnetic order, or give one to a crystal that really has none."], "caution": "Some of these results are doubtful; see the notes after them.", "values": {"electron_mass_mₑ": 11, "electron_masses_by_direction_mₑ": {"in the ab plane": 23, "along c": 5.6}, "electron_density_of_states_mass_mₑ": 8.8, "effective_density_of_conduction_states_at_300_K_per_cm3": 6.6e+20, "distance_to_the_next_conduction_band_of_its_spin_eV": 0.95, "hole_mass_mₑ": 30, "hole_masses_by_direction_mₑ": {"in the ab plane": "over 50", "along c": 16}, "hole_density_of_states_mass_mₑ": 22, "effective_density_of_valence_states_at_300_K_per_cm3": 2.5e+21, "distance_to_the_next_valence_band_of_its_spin_eV": 0.02}, "structure": {"cell": {"a": 5.496, "c": 14.077}, "sites": [["Y", "3a", 0, 0, 0], ["Y", "3a", 0, 0, 0.4969], ["Sc", "3a", 0, 0, 0.2209], ["V", "3a", 0, 0, 0.7179], ["O", "9b", 0.0639, 0.3464, 0.7876], ["O", "9b", 0.0702, 0.7121, 0.2898]], "relaxed_in": "r²SCAN+U (U = 1 eV on V)", "starting_structure": "a calculated one from the Alexandria database"}, "ground_state": {"method": "r²SCAN+U", "program": "dft", "energy_above_hull_meV_per_atom": 59, "magnetic_order": "antiferromagnetic", "kind_of_order_is_decided_in_this_method": false}, "notes_on_the_results": {"notes": ["Holes: 52 mₑ in the ab plane and 16.4 along c, with a harmonic mean of 30.2. Their density-of-states mass, with all bands and valleys, is 21.7 mₑ. At the edge's own wavevector, the next band of its spin lies 0.07 eV lower. Among the states within 0.1 eV of the edge, that vertical distance falls to about 0.02 eV.", "The gap of these bands, 1.56 eV, is well under HSE06's, 3.09, but HSE06 can overstate the gaps of such compounds, so either may be the nearer.", "The magnetic cell is twice as large as the crystal's primitive cell. That folds the bands, so the next band can be the same one, brought from another wavevector.", "The remaining notes are on the crystal's structure and ground state.", "The magnetic order is undecided, since the lowest states are too close to rank with confidence.", "The gap depends on the order: in r²SCAN+U and on the same k-points, another state, with a net moment of 2.0 μB per formula unit, has a gap that is 0.07 eV narrower."], "on_the_method": {"known_error": "We have no test on magnets or on bands as narrow as its electrons' and holes', whose masses depend strongly on the functional and the U, and whose real carriers often hop as small polarons."}}, "run_times": {"this_property": ["r²SCAN+U single point with band energies, 5 runs (20 atoms, 200 k-points, spin-polarised): from 60 s (bands at 1 k-point) to 2.5 min (bands at 320 k-points) on 16 vCPUs (AMD EPYC), summing to 9.4 min.", "BoltzTraP2, band interpolation and Boltzmann transport (20 atoms, 6 bands, 281 irreducible k-points): 7 s on 4 vCPUs (AMD EPYC).", "Together these used 2.5 vCPU-hours."]}}